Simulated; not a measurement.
{"formula": "PtTeCl2", "space_group": "P2_1/m", "property": "refractive index and optical absorption", "method": {"name": "r²SCAN+rVV10 by independent particles, moved to HSE06's gap, without excitons, local fields, phonons or spin–orbit coupling", "program": "dft", "known_error": "In our tests on 54 crystals with direct gaps over 1.2 eV, it missed the refractive index measured below the gap by 3% on average, while Abbe numbers were about a quarter too high, and absorption near the edge was often only half the measured."}, "notes": ["Local fields would lower the index and the absorption most for light polarised perpendicular to its chains. If p, d or f levels of Pt and Te form a band edge, spin–orbit coupling mixes them, which can brighten a weak or forbidden transition, though not one that parity forbids, and can shrink the spread between polarisations.", "The onsets share the error of HSE06's gap. We have no test on such crystals, and in our tests on nine compounds of Pd, Pt or Ir without moments, none an oxide, fluoride or chloride, HSE06 missed the measured gap by 0.3 eV on average, either way.", "Coordinates of k are in the reciprocal axes of the conventional cell.", "The remaining notes are on the crystal's structure and ground state.", "In our tests on compounds of Rh, Ir, Pd, Pt or Au with oxygen or a halogen, the gap in r²SCAN+rVV10 was typically 30 to 50% narrower than HSE06's, which may itself be too wide."], "values": {"refractive_index_at_long_wavelengths": 2.85, "electronic_permittivity": 8.13, "refractive_index_at_589_nm": 3.35, "refractive_index_at_589_nm_by_polarisation": {"along c": 2.84, "along b": 3.52, "perpendicular to the bc plane": 3.63}, "birefringence_at_long_wavelengths": 0.525, "birefringence_at_589_nm": 0.783, "abbe_number": null, "onset_of_direct_absorption_at_1_per_μm_eV": 2.44, "onset_above_band_gap_eV": 0.32, "onset_of_direct_absorption_at_10_per_μm_eV": 2.56, "direct_absorption_at_589_nm_per_μm": 0, "efficiency_of_an_ideal_solar_cell_0.5_μm_thick_by_direct_absorption_percent": 12.4}, "structure": {"cell": {"a": 7.849, "b": 3.712, "c": 7.481, "beta": 111.94}, "sites": [["Pt", "2e", 0.1627, 0.25, 0.2108], ["Te", "2e", 0.7822, 0.25, 0.9941], ["Cl", "2e", 0.4541, 0.25, 0.7703], ["Cl", "2e", 0.8762, 0.25, 0.5943]], "relaxed_in": "r²SCAN+rVV10", "starting_structure": "a calculated one from the Alexandria database"}, "ground_state": {"method": "r²SCAN+rVV10", "program": "dft", "energy_above_hull_meV_per_atom": 7, "magnetic_order": "none"}, "notes_on_the_results": {"notes": ["Every transition is moved up by 0.42 eV, which makes the least direct gap 2.33 eV, as in HSE06. The band gap in HSE06 is 2.12 eV, and without phonons nothing is absorbed between the two.", "The transition across r²SCAN+rVV10's least direct gap, at the zone-boundary point k = (0.5, 0, 0), is weak: its Kane energy 2|p|²/m is 0.46 eV, as a mean over polarisations. The first transition at that point whose mean Kane energy is 1 eV or more lies 0.93 eV higher.", "Some polarisation reaches 1 per μm at 2.35 eV, and at 2.49 eV all of them do, a spread of 0.14 eV. The first polarisation lies at 16° from a and the last along b, 90° apart.", "Up to 9 eV, the mean ε₂, smoothed by 0.1 eV, has peaks of 16 at 3.3 eV, 5.6 at 6.8 eV and 3.3 at 8.3 eV.", "The mean index rises by 0.8946 from 656 to 486 nm, for an Abbe number of 2.6, which doesn't count, since the crystal absorbs at or near those wavelengths.", "Sunlight (AM1.5G) offers 12.2 mA/cm² above the band gap of 2.12 eV, of which a film 500 nm thick on a mirror, with no reflection at its front, absorbs 7.5 by direct transitions. With only the radiative loss of a perfect absorber with that gap, a film's efficiency would be 12.4%."]}, "run_times": {"this_property": ["HSE06 single point with band energies (8 atoms, 48 k-points, bands at 9 k-points): 14 s on 16 vCPUs (AMD EPYC).", "r²SCAN+rVV10 single point with independent-particle optics (8 atoms, 80 k-points, 96 bands, k·p interpolation between the k-points): 42 s on 4 vCPUs (Intel Xeon).", "r²SCAN+rVV10 single point with independent-particle optics (8 atoms, 80 k-points, 1 k-point for the optics, 25 empty bands): 25 s on 4 vCPUs (Intel Xeon).", "Together these used 8.2 vCPU-minutes."]}}